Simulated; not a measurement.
{"formula": "TaNiB", "space_group": "Pnma", "property": "relaxed structure and formation energy", "method": {"name": "r²SCAN", "program": "dft", "known_error": "On alloys and other crystals with few anions or none in our tests, it missed measured formation enthalpies by 0.05 eV per atom and volumes by 1.5% on average. Its competing phases and elements may have used any of our builds. Put on one zero, their energies agreed within 0.13 meV per atom in nine of ten, but about one magnetic run in fifty ended in another state."}, "notes": ["A learned potential took the relaxation's first steps, and DFT finished it. No distortion of lower symmetry was looked for, except any that an order of spins or orbitals brings, so the crystal may be unstable against one.", "The values with spin–orbit coupling rest on a further run, with no atom moved. All the others leave it out.", "The hull is built from a list of measured and predicted phases of these elements, in the same method. Most of those were relaxed by a learned potential and then loosely by DFT, which in a few left the potential's cell as it was.", "In our tests the cohesive energies of 22 transition metals missed by 0.4 eV per atom on average, and a compound carries its elements' errors in proportion.", "The states at the Fermi level are averaged over about 0.1 eV.", "The formation energy is relative to bcc Ta, ferromagnetic fcc Ni and α-rhombohedral B."], "structure": {"cell": {"a": 5.826, "b": 3.305, "c": 6.756}, "sites": [["Ta", "4c", 0.0291, 0.25, 0.1787], ["Ni", "4c", 0.1411, 0.25, 0.5569], ["B", "4c", 0.2614, 0.25, 0.8756]], "relaxed_in": "r²SCAN", "before_relaxation": {"source": "a calculated one from the Open Quantum Materials Database", "space_group": "Pnma", "cell": {"a": 5.863, "b": 3.325, "c": 6.807}, "sites": [["Ta", "4c", 0.0292, 0.25, 0.1786], ["Ni", "4c", 0.1416, 0.25, 0.5569], ["B", "4c", 0.2607, 0.25, 0.8752]]}}, "values": {"formation_energy_eV_per_atom": -0.67, "energy_above_hull_meV_per_atom": 0, "cohesive_energy_eV_per_atom": 6.94, "band_gap_eV": 0.0, "states_at_fermi_level_per_eV_per_atom": 0.08, "unenhanced_sommerfeld_coefficient_mJ_per_K2_per_mol_of_atoms": 0.18, "density_g_per_cm3": 12.79, "volume_Å3_per_atom": 10.84, "magnetic_order": "none", "formation_energy_with_spin_orbit_eV_per_atom": -0.67, "band_gap_with_spin_orbit_eV": 0.0, "states_at_fermi_level_with_spin_orbit_per_eV_per_atom": 0.08, "dimensions_of_bonding": 3, "is_polar": false, "nearest_neighbours_Å": {"Ni–B": 2.13, "Ta–B": 2.39}, "neighbours": {"Ta": "5 B (2 at 2.39 and 3 at 2.45 Å), 6 Ni at 2.63 to 2.76 Å and 4 Ta (2 at 2.95 and 2 at 3.07 Å)", "Ni": "4 B (2 at 2.13 and 2 at 2.26 Å), 2 Ni at 2.45 Å and 6 Ta at 2.63 to 2.76 Å [NiB₄ tetrahedron, angles 96 to 118°]", "B": "4 Ni (2 at 2.13 and 2 at 2.26 Å) and 5 Ta (2 at 2.39 and 3 at 2.45 Å)"}, "lowest_mixture_of_other_formulas": [{"formula": "TaB", "space_group": "Cmcm", "share_of_atoms": 0.529, "formation_energy_eV_per_atom": -0.884, "structure_is_from": "the Materials Project"}, {"formula": "Ta3Ni20B6", "space_group": "Fm-3m", "share_of_atoms": 0.333, "formation_energy_eV_per_atom": -0.379, "structure_is_from": "the Materials Project"}, {"formula": "TaNi3", "space_group": "I4/mmm", "share_of_atoms": 0.138, "formation_energy_eV_per_atom": -0.341, "structure_is_from": "the Materials Project"}], "energy_above_that_mixture_meV_per_atom": -29}, "notes_on_the_results": {"notes": ["Another structure of this formula, one from the Materials Project in space group Cmcm, lies 31 meV per atom above the crystal.", "The relaxed crystal is itself among the listed phases, one from our own calculations.", "No lower state came from starting with parallel spins.", "It has no gap, as the valence and conduction bands overlap, by at least 0.24 eV.", "With spin–orbit coupling it has no gap, as the valence and conduction bands overlap by at least 0.17 eV. Without it there is none, as they overlap by at least 0.24 eV. The two overlaps come from different k-points, so a change in them needn't all be the coupling's."]}, "run_times": {"relaxation_and_ground_state": ["The learned potential PET-OMat, first guess at the structure, which DFT may not use (12 atoms): 6 s on 4 vCPUs (AMD EPYC).", "r²SCAN single point, 5 runs (12 atoms): from 10 s (270 k-points, light settings) to 19 s (660 k-points) on 4 vCPUs (AMD EPYC), summing to 70 s.", "r²SCAN relaxation (12 atoms, 320 k-points, 6 steps): 11 s on 16 vCPUs (AMD EPYC).", "r²SCAN single point with band energies, 2 runs (12 atoms, 360 k-points): 10 s (bands at 292 k-points) and 20 s (bands at 921 k-points) on 16 vCPUs (AMD EPYC).", "r²SCAN single point with band energies, 2 runs (12 atoms, 360 k-points): 13 s (bands at 14 k-points) and 15 s (bands at 15 k-points) on 4 vCPUs (AMD EPYC).", "r²SCAN single point with density of states (12 atoms, 180 k-points, 1,440-point k-mesh for the density of states): 8 s on 16 vCPUs (AMD EPYC).", "r²SCAN+SOC single point with density of states (12 atoms, 180 k-points, 1,440-point k-mesh for the density of states): 35 s on 16 vCPUs (AMD EPYC).", "r²SCAN+SOC single point with band energies (12 atoms, 180 k-points, bands at 12 k-points): 13 s on 16 vCPUs (AMD EPYC).", "Together these used 33 vCPU-minutes."]}}